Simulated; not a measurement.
{"title": "A matched pair for the selective deposition of Ru: Ru(EtCp)₂, with no inhibitor, on TiC(100) and on SiOCH", "precursor": "Ru(EtCp)₂ [bis(ethylcyclopentadienyl)ruthenium]", "co-reactant": "H₂ [hydrogen]", "series": ["Selective deposition: Ru(EtCp)₂ [bis(ethylcyclopentadienyl)ruthenium], with no inhibitor, on two surfaces. The first is each member in turn, and the second is methylated amorphous SiO₂ (a model of SiOCH), with 2.8 Si–CH₃ and 1.4 OH per nm²"], "method": "Plane-wave PAW DFT, on periodic slabs. Learned potentials quenched any glass and proposed the poses and paths, and r²SCAN+rVV10 refined the lowest, so it gives the structures, bond lengths and charges. The other functionals' energies are single points on those structures, with hybrids only where the slab has a gap. A lower pose or path may exist, and only a few sorts of first reaction were searched.", "known_errors": "Such calculations failed our test of whether they predict a measured selectivity. A kinetic rule, which we fixed beforehand, turned their energies into a call of growth on one surface, on the other, or with no selectivity. It was right for 22 of 50 published cases (44%), where always saying “no selectivity” is right for 25. Of the 25 selective cases it got 6 and had 3 backwards, and it called 9 of the other 25 selective. Where all the functionals agreed it was right for 19 of 38. On 24 further cases it got 11, as does that same guess. This tests the slabs, the energies and that rule together, and says nothing of any one energy's accuracy. The simpler comparisons of rates that are given here weren't tested themselves, and neither they nor the methods' agreement should be read as a forecast of whether or where a film grows. Each surface is one small, ideal patch, which is taken to stay as it is. A rate is that of the most reactive site that was found, however scarce, so a face with few such sites can seem as reactive as one with many. Steps, grain boundaries, dirt, later reactions, the precursor's decomposition in the gas and the growth of nuclei are left out, so a ratio of first steps' rates isn't a film's selectivity. This method's transition states missed our check against measurements: r²SCAN+rVV10 put 18 of 19, mostly of small molecules on silicon and metals, lower against the gas than experiments do, and was off by 0.38 eV on average (76% of their mean size, or 3.7 decades in a rate at 250 °C), and rev-vdW-DF2 by 0.30 eV (59%). A second check judged r²SCAN+rVV10's mean errors by pass marks that we fixed beforehand. Its measurements are mostly of small molecules, and its desorptions mostly of weakly bound ones, near 200 K. The 55 free-energy barriers to desorption from metals were 22% off, mostly too high, which passes, but is no better than guessing one value for all (rev-vdW-DF2 was 30% off, mostly too low, and misses). Without Au and Ag r²SCAN+rVV10's error is 32%, which would miss. The 31 on bare oxides and graphite were 18% off, which passes (rev-vdW-DF2 was 29% off, and misses). The 20 prefactors of desorption were 1.5 decades off, mostly too high, which only just passes, but is no better than guessing one value for all. The 16 free-energy barriers to a first reaction on metals were 26% off, mostly too low, which misses (rev-vdW-DF2 was 26% off, mostly too low, and misses). The 14 free-energy barriers to a layer's decomposition on metals were 51% off, mostly too high, which misses, and is no better than guessing one value for all (rev-vdW-DF2 was 50% off, and misses). The worst was four times too high, in a perfect layer that left its fragments no free site, and 3 more layers gave no value. The 10 chances that a precursor reacts at a collision were 4.2 decades off, too high in 8, which misses, and is no better than guessing one value for all (rev-vdW-DF2 was 4.0 decades off, too high in 8, and misses). About half of those references are our estimates from the dose that saturates a face, whereas the calculation is for its best site. The 12 chances that H₂ or CH₄ reacts at a collision with a metal were 1.6 decades off, too high in 12, which passes (rev-vdW-DF2 was 1.0 decades off, too high in 10, and passes). The 43 full layers' densities were 27% off, which misses. On metals the outcome was right for 42 of 43 molecules that react on heating, and 18 of 27 that leave whole, which misses. Another 5 of its slowest cases hadn't ended. No rate was checked for a precursor of Mo, Ru or Hf, on a native oxide, or for any precursor on a layer. The SiOCH slab may not be in its lowest form. ", "definitions": "Energies are electronic ones, in eV, with no zero-point term. A binding energy, a top and a reaction energy count from the surface and the molecule apart, and are negative where they lie lower. A reaction's top is its highest saddle, or what stands in for one, and its products may lie higher still. Its barrier is that top above the whole molecule's bound state, as it's given. No barrier was searched between that state and the gas or a path's start, so the desorption barrier is taken as the binding's size. A reaction's values are those of the site where its path was followed, and its product may lie lower at another. A table of the fastest reaction's rates takes each method's own fastest at each temperature. A star marks what is bound to the surface, and ·H a molecule or ligand that has taken up a hydrogen.", "rates": {"about": "Rates are by transition-state theory, from each named method's energies on r²SCAN+rVV10's structures, with a value for each temperature. The spread is the range of the methods' logarithms. rev-vdW-DF2 and optB88-vdW are close kin, so their agreement shows little. Gases are ideal, with their translation, rigid rotation, symmetry number and spin. Calculated vibrations are r²SCAN+rVV10's harmonic ones, of the whole molecule and of the surface's light atoms that it engages. A small imaginary one counts as real, and any under 50 cm⁻¹ is raised to that. Estimated vibrations come from a rule of ours, which turns a gas's rigid motions into soft vibrations and is fitted to calculated ones, so their prefactors are only typical ones. On 919 calculated states, most of them outside that fit, it misses the free energy's thermal part by 12% on average (about 13-fold in a rate at 280 °C), and by far more with bulky ligands, so it's shifted to match a like calculated state where there is one. Every site is taken to cover 0.2 nm², to match the calculated one, to ignore its neighbours and to trap each molecule that strikes it while it's empty. Desorption follows from that by detailed balance. “At once” marks a constant over kT/h, about 10¹³ s⁻¹, where this theory fails and no spread is given. A reaction's rate is how fast an unreacted site is converted for good, if that were its only reaction. A product can fall back until its by-product leaves, or until a further step uses it up, which is assumed to take a second. Only the time that a site spends unreacted is counted, so a rate can exceed that step's. The rate includes the wait for a molecule, so it can't exceed the collisions, and methods that all reach that limit may still differ on the barrier. Tunnelling, other conformers and a weakly bound molecule's free gliding are left out, so the spread isn't the whole error. These are single steps on an ideal face, and not rates of growth.", "celsius": [150, 250, 350], "pressures_Pa": {"precursor": 10, "co-reactant": 100}}, "surfaces": {"TiC(100)": {"is": "bare TiC(100)", "work_function_eV": {"r²SCAN+rVV10": 4.5}}, "SiOCH": {"is": "methylated amorphous SiO₂ (a model of SiOCH), with 2.8 Si–CH₃ and 1.4 OH per nm²", "note": "This is one patch of 1.5 nm² of one glass, whose sites differ from each other and from other patches'. It has strained small rings, and hollows about 5 Å deep. Its methyls are all on top, where a real low-k film also has them inside, and often pores.", "slab's_band_edges_from_the_vacuum_eV": {"r²SCAN+rVV10": {"highest_filled": -7.73, "lowest_empty": -1.43}, "HSE06-D3(BJ)": {"highest_filled": -8.57, "lowest_empty": -1.24}}}}, "precursor_on_the_clean_surfaces": {"TiC(100)": {"cell": "1.21 nm², 104 atoms before the gas, 3×3 k-points and 510 eV", "whole_molecule": {"held_by": "no bond or hydrogen bond, going by distances", "shortest_distances_Å": {"its C to the face's Ti": 2.84}, "bader_charge_of_the_bound_molecule_e": -0.07, "binding_energy_eV": {"r²SCAN+rVV10": -0.99, "rev-vdW-DF2": -0.85, "optB88-vdW": -1.05, "spread": "0.20 eV (20%)"}, "vibrations": "calculated", "desorption": {"log10_prefactor_per_second_at_250_C": 17.8, "log10_rate_constant_per_second": {"r²SCAN+rVV10": [7.0, 9.1, 10.5], "rev-vdW-DF2": [8.7, 10.5, 11.6], "optB88-vdW": [6.3, 8.5, 10.0], "spread": [2.4, 2.0, 1.6]}}}, "fastest_reaction_by_r²SCAN+rVV10_at_250_C": {"equation": "Ru(EtCp)₂ → C₁₄H₁₇Ru* + H*, by C–H scission (one of its paths)", "sort": "scission of one of its C–H bonds", "lengths_at_its_top_Å": {"C–H, parting": 1.22}, "bader_charge_of_the_gas's_atoms_at_its_end_e": -0.27, "barrier_eV": {"r²SCAN+rVV10": 1.62, "rev-vdW-DF2": 1.59, "optB88-vdW": 1.7, "spread": "0.11 eV (7%)"}, "top_eV": {"r²SCAN+rVV10": 0.63, "rev-vdW-DF2": 0.74, "optB88-vdW": 0.64, "spread": "0.11 eV (17%)"}, "reaction_energy_eV": {"r²SCAN+rVV10": -1.77, "rev-vdW-DF2": -1.5, "optB88-vdW": -1.59, "spread": "0.27 eV (15%)"}, "vibrations": "calculated", "log10_prefactor_per_second_at_250_C": 12.7}, "log10_rate_of_the_fastest_reaction_per_site_per_second": {"r²SCAN+rVV10": [-8.4, -7.0, -6.1], "rev-vdW-DF2": [-9.6, -8.0, -6.9], "optB88-vdW": [-8.5, -7.1, -6.2], "spread": [1.2, 1.0, 0.8]}, "other_reactions": [{"equation": "Ru(EtCp)₂ → C₁₄H₁₇Ru* + H*, by C–H scission (one of its paths)", "doubts": ["Some of these results are doubtful; see the notes after them."], "r²SCAN+rVV10": {"top_eV": -0.02, "reaction_energy_eV": -0.23}, "notes_on_the_results": {"doubts": ["At 250 °C its product mostly falls back.", "On its path the molecule comes near its periodic image, so the values include that contact."]}}, {"equation": "Ru(EtCp)₂ → Ru(EtCp)* + EtCp*", "doubts": ["Some of these results are doubtful; see the notes after them."], "r²SCAN+rVV10": {"top_eV": 1.21, "reaction_energy_eV": -0.59}, "notes_on_the_results": {"doubts": ["On its path the molecule comes near its periodic image, so the values include that contact.", "Its reaction energy is that of a lower form of the product, to which no way was calculated."]}}]}, "SiOCH": {"cell": "1.45 nm², 109 atoms before the gas, 1×1 k-points and 540 eV", "whole_molecule": {"held_by": "no bond or hydrogen bond, going by distances", "shortest_distances_Å": {"its C to the face's H": 2.1}, "bader_charge_of_the_bound_molecule_e": 0.03, "binding_energy_eV": {"r²SCAN+rVV10": -0.84, "rev-vdW-DF2": -0.77, "optB88-vdW": -1.1, "HSE06-D3(BJ)": -0.97, "ωB97M-V": -0.9, "spread": "0.33 eV (39%)"}, "vibrations": "calculated", "desorption": {"log10_prefactor_per_second_at_250_C": 17.3, "log10_rate_constant_per_second": {"r²SCAN+rVV10": [8.6, 10.3, 11.4], "rev-vdW-DF2": [9.3, 10.9, 11.9], "optB88-vdW": [5.5, 7.8, 9.3], "HSE06-D3(BJ)": [7.0, 9.0, 10.3], "ωB97M-V": [7.8, 9.6, 10.8], "spread": [3.8, 3.1, 2.6]}}}, "fastest_reaction_by_r²SCAN+rVV10_at_250_C": {"equation": "O–H* + Ru(EtCp)₂ → O–Ru(EtCp)* + EtCpH", "doubts": ["Some of these results are doubtful; see the notes after them."], "sort": "exchange of its EtCp with the face's O–H", "lengths_at_its_top_Å": {"O–H, parting": 1.24, "H–C, forming": 1.35, "Ru–O, forming": 2.17}, "barrier_eV": {"r²SCAN+rVV10": 2.02, "rev-vdW-DF2": 1.98, "optB88-vdW": 1.91, "HSE06-D3(BJ)": 2.21, "ωB97M-V": 2.35, "spread": "0.44 eV (22%)"}, "top_eV": {"r²SCAN+rVV10": 1.18, "rev-vdW-DF2": 1.2, "optB88-vdW": 0.81, "HSE06-D3(BJ)": 1.24, "ωB97M-V": 1.44, "spread": "0.63 eV (53%)"}, "reaction_energy_with_the_by_product_in_the_gas_eV": {"r²SCAN+rVV10": 1.98, "rev-vdW-DF2": 1.89, "optB88-vdW": 1.57, "HSE06-D3(BJ)": 1.96, "ωB97M-V": 2.02, "spread": "0.45 eV (23%)"}, "desorption_barrier_of_the_by_product_eV": {"r²SCAN+rVV10": 1.73, "rev-vdW-DF2": 1.62, "optB88-vdW": 1.71, "HSE06-D3(BJ)": 1.57, "ωB97M-V": 1.57, "spread": "0.16 eV (9%)"}, "vibrations": "calculated", "log10_prefactor_per_second_at_250_C": 12.2, "notes_on_the_results": {"doubts": ["A stretch of its way has no located saddle, and a higher one may lie there."]}}, "log10_rate_of_the_fastest_reaction_per_site_per_second": {"r²SCAN+rVV10": [-18.6, -14.5, -11.5], "rev-vdW-DF2": [-17.8, -13.6, -10.9], "optB88-vdW": [-13.9, -10.6, -8.3], "HSE06-D3(BJ)": [-18.7, -14.3, -11.4], "ωB97M-V": [-19.5, -15.1, -12.5], "spread": [5.6, 4.5, 4.2]}}}, "co_reactant_on_the_clean_surface": {"TiC(100)": {"cell": "1.21 nm², 104 atoms before the gas, 3×3 k-points and 510 eV", "whole_molecule": {"held_by": "no bond or hydrogen bond, going by distances", "shortest_distances_Å": {"its H to the face's Ti": 2.24}, "bader_charge_of_the_bound_molecule_e": -0.02, "binding_energy_eV": {"r²SCAN+rVV10": -0.16, "rev-vdW-DF2": -0.13, "optB88-vdW": -0.13, "spread": "0.03 eV (19%)"}, "vibrations": "calculated", "desorption": {"log10_rate_constant_per_second": {"r²SCAN+rVV10": ["at once", "at once", "at once"], "rev-vdW-DF2": ["at once", "at once", "at once"], "optB88-vdW": ["at once", "at once", "at once"]}}}, "fastest_reaction_by_r²SCAN+rVV10_at_250_C": {"equation": "H₂ → H* + H*", "doubts": ["Some of these results are doubtful; see the notes after them."], "sort": "scission of its H–H bond", "lengths_at_its_top_Å": {"H–H, parting": 1.22}, "bader_charge_of_the_gas's_atoms_at_its_end_e": -0.03, "reaction_energy_eV": {"r²SCAN+rVV10": -1.02, "rev-vdW-DF2": -0.8, "optB88-vdW": -0.74, "spread": "0.28 eV (27%)"}, "vibrations": "calculated", "log10_prefactor_per_second_at_250_C": 11.7, "notes_on_the_results": {"doubts": ["Its reaction energy is that of a lower form of the product, to which no way was calculated."]}}}}, "co_reactant_on_what_the_precursor_leaves_at_250_C": {"SiOCH": {"the_fragment": "It's the product of O–H* + Ru(EtCp)₂ → O–Ru(EtCp)* + EtCpH. The fragment is taken as given. By r²SCAN+rVV10 at 250 °C and 10 Pa it forms at 10^-14.5 s⁻¹ for each site. That first reaction has doubts of its own. An atom that is called the face's may be the fragment's.", "cell": "1.45 nm², 125 atoms before the gas, 1×1 k-points and 540 eV", "whole_molecule": {"held_by": "2 bonds between its H and the face's Ru", "shortest_distances_Å": {"its H to the face's Ru": 1.72}, "its_most_stretched_bond": "H–H, by 15%", "bader_charge_of_the_bound_molecule_e": -0.03, "binding_energy_eV": {"r²SCAN+rVV10": -0.53, "rev-vdW-DF2": -0.43, "optB88-vdW": -0.41, "HSE06-D3(BJ)": -0.53, "ωB97M-V": -0.49, "spread": "0.12 eV (23%)"}, "vibrations": "calculated", "desorption": {"log10_prefactor_per_second_at_250_C": 15.3, "log10_rate_constant_per_second": {"r²SCAN+rVV10": [10.1, 11.1, 11.8], "rev-vdW-DF2": [11.3, 12.1, 12.6], "optB88-vdW": [11.5, 12.2, 12.7], "HSE06-D3(BJ)": [10.1, 11.1, 11.8], "ωB97M-V": [10.6, 11.5, 12.1], "spread": [1.1, 0.9]}}}, "fastest_reaction_by_r²SCAN+rVV10_at_250_C": {"equation": "Ru(EtCp)* + H₂ → RuH* + EtCpH", "doubts": ["Some of these results are doubtful; see the notes after them."], "sort": "transfer of its hydrogen to the fragment's EtCp", "lengths_at_its_top_Å": {"H–H, parting": 2.02, "H–C, forming": 1.5, "Ru–H, forming": 1.54}, "reaction_energy_with_the_by_product_in_the_gas_eV": {"r²SCAN+rVV10": 3.14, "rev-vdW-DF2": 3.48, "optB88-vdW": 3.49, "HSE06-D3(BJ)": 3.05, "ωB97M-V": 3.08, "spread": "0.44 eV (14%)"}, "the_same_with_the_product_settled_to_a_lower_form_which_the_rates_do_not_use_eV": {"r²SCAN+rVV10": 3.03, "rev-vdW-DF2": 3.35, "optB88-vdW": 3.36, "HSE06-D3(BJ)": 2.93, "ωB97M-V": 2.91, "spread": "0.45 eV (15%)"}, "desorption_barrier_of_the_by_product_eV": {"r²SCAN+rVV10": 3.23, "rev-vdW-DF2": 3.51, "optB88-vdW": 3.51, "HSE06-D3(BJ)": 3.06, "ωB97M-V": 2.91, "spread": "0.60 eV (19%)"}, "vibrations": "calculated", "log10_prefactor_per_second_at_250_C": 13.3, "notes_on_the_results": {"doubts": ["By r²SCAN+rVV10 at 250 °C its product mostly falls back, so its rate rests on the assumed further step, and would be higher if that is quicker.", "Another proposed path, which might be lower, came to nothing in DFT.", "The total spin changes on its way, and that crossing wasn't calculated."]}}, "other_reactions": [{"equation": "Ru(EtCp)* + H₂ → RuH(EtCp)* + H*, with that H on an atom that held the fragment", "doubts": ["Some of these results are doubtful; see the notes after them."], "r²SCAN+rVV10": {"reaction_energy_eV": 0.22}, "notes_on_the_results": {"doubts": ["At 250 °C its product mostly falls back.", "Its reaction energy is that of a lower form of the product, to which no way was calculated."]}}]}}, "comparison": {"about": "These are calculated steps on ideal slabs, and no forecast of whether or where a film grows, even where the methods agree. A rule that we built on such steps called 22 of 50 published cases of selective deposition rightly (44%), where always saying “no selectivity” gets 25. What follows comes from the same states as the rates above. The precursor's uptake is how often an empty site gains it for at least a second. Where the bound molecule stays that long, every collision is assumed to count, less any that a calculated saddle before that state turns back. Otherwise it's the collisions times the chance of its likeliest reaction that leaves its central atom there. It has a range where a product can fall back or carry that atom off, or where the whole molecule, if it ignored its neighbours, would fill most sites but leaves within a second, as the further step that uses that state up takes a second or no time. Where r²SCAN+rVV10 has a by-product leave within that second, its calculated exit is the further step, and gives no range.", "log10_of_the_precursor's_uptake_on_TiC(100)_over_that_on_SiOCH": {"r²SCAN+rVV10": ["6.3 to 18.0", "7.5 to 13.7", "5.4 to 10.7"], "rev-vdW-DF2": ["5.3 to 15.4", "5.6 to 11.4", "4.0 to 8.9"], "optB88-vdW": ["1.7 to 13.6", "3.5 to 10.1", "2.1 to 7.6"], "spread": [4.6, 4.0, 3.3]}, "at_250_C": "By r²SCAN+rVV10, on TiC(100) the precursor is taken up by reacting (Ru(EtCp)₂ → C₁₄H₁₇Ru* + H*, by C–H scission (one of its paths)), at about 10^-7 s⁻¹, or at about 10^-1 s⁻¹ if the product of another path (Ru(EtCp)₂ → C₁₄H₁₇Ru* + H*, by C–H scission (one of its paths)), which can fall back, is used up at once. On SiOCH the precursor is taken up by reacting (O–H* + Ru(EtCp)₂ → O–Ru(EtCp)* + EtCpH), at under 10^-10 s⁻¹. On SiOCH part of that reaction's way has no calculated top, so the rate may be too high. Its calculated uptake is at least tenfold faster on TiC(100) by all 3 methods."}, "run_times": {"about": "Measured hours of all the calculations that this pair draws on, most of which other records share. A card is a GPU.", "programs": ["dft", "dft", "PET-MAD-S 1.6.0", "dft-python", "simple-dftd3 1.7"], "r²SCAN+rVV10": {"core_hours": 796.26, "card_hours": 0.04}, "rev-vdW-DF2": {"core_hours": 76.73}, "optB88-vdW": {"core_hours": 58.21}, "HSE06-D3(BJ)": {"core_hours": 10.07, "card_hours": 0.12}, "ωB97M-V": {"core_hours": 32.08, "card_hours": 0.28}, "searches, and other runs": {"core_hours": 251.95, "card_hours": 0.11}}}